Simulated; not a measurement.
{"series": "Mo in place of Ni at the interfaces of NiAl (CsCl type)", "what_changes": "the other material or the faces that meet", "about": "These values are gathered from the members' own records, and the series may have further members that aren't given here. A pair of members is compared in the methods that have both. The methods disagree on it if two put it in opposite orders, each by more than any stated margin, and it's otherwise too close to tell if one is within that margin. Signs are counted likewise. A percentage is null where the mean size is within the margin. Agreement between methods doesn't show that they're right.", "quantities": [{"quantity": "segregation energy, in eV: the guest's lowest form at the interface less its lowest in the bulk, so negative where it's bound", "methods_and_checks": ["r²SCAN relaxations, from a learned potential's search, with the other methods as single points on those structures, scaled to their own lattices. They're at 0 K, with one guest in a small periodic cell. A guest is kept to its named sort of site, in the bulk too, though it may prefer another. In our tests on 6 cases at interfaces, twice the area moved the lowest segregation energy by 0.04 eV on average (8% of the mean size, and at most 0.11 eV), and the change in the work of separation by 0.07 eV on average (8% of the mean size, and at most 0.18 eV). Harder searches on other potentials found a form over 0.05 eV lower, in the bulk or at the interface, in none of 20 random cases, and on the faces in 4 of 20. None of those tests had a compound wire or SiO2. The perfect crystal's energy, from which a segregation energy counts, is corrected to a cell of 432 sites, by r²SCAN's change there, in every method. Too few measurements could be compared to pass or fail our segregation energies at interfaces. Against the only one, a loosely measured enthalpy at Al's interface with Al₂O₃, r²SCAN bound the guest too weakly, by 57% of the measured size."], "members": [{"member": "coincidence interface of NiAl(110) with Ru(0001)", "r²SCAN": -0.71, "PBEsol": -0.69, "RPBE": -0.59}, {"member": "coincidence interface of NiAl(110) with bcc Ta(110)", "r²SCAN": -0.67, "PBEsol": -0.72, "RPBE": -0.57}, {"member": "coincidence interface of NiAl(110) with O-terminated α-quartz SiO2(0001)", "note": "The clean interface already has Ni on sites of the crystal's Al (1.3 to 1.6 Å from the plane). Sites here are named by their atoms in the clean cell. So a guest or vacancy in such an atom's place is really on the other sublattice, and its binding includes that antisite's removal, while the other element in its place restores the crystal's order.", "r²SCAN": -1.1, "PBEsol": -0.92, "RPBE": -0.9}], "agreement": {"margin": 0.05, "all methods": {"on_each_member's_sign": {"agree": 3, "disagree": 0}, "on_each_pair's_order": {"agree": 2, "disagree": 0, "too_close_to_tell": 1}}, "PBEsol against r²SCAN": {"on_each_member's_sign": {"agree": 3, "disagree": 0}, "on_each_pair's_order": {"agree": 2, "disagree": 0, "too_close_to_tell": 1}, "mean_difference": 0.05, "mean_absolute_difference_as_percent_of_the_mean_size": 10.1, "mean_absolute_difference_in_changes_between_members_as_percent_of_their_mean_size": 53.5}, "RPBE against r²SCAN": {"on_each_member's_sign": {"agree": 3, "disagree": 0}, "on_each_pair's_order": {"agree": 2, "disagree": 0, "too_close_to_tell": 1}, "mean_difference": 0.14, "mean_absolute_difference_as_percent_of_the_mean_size": 16.9, "mean_absolute_difference_in_changes_between_members_as_percent_of_their_mean_size": 23.3}}}, {"quantity": "change in the ideal work of separation, in eV for each guest, when the interface is parted into two free faces, with the guest on the face of the wire", "methods_and_checks": ["r²SCAN relaxations, from a learned potential's search, with the other methods as single points on those structures, scaled to their own lattices. They're at 0 K, with one guest in a small periodic cell. A guest is kept to its named sort of site, in the bulk too, though it may prefer another. In our tests on 6 cases at interfaces, twice the area moved the lowest segregation energy by 0.04 eV on average (8% of the mean size, and at most 0.11 eV), and the change in the work of separation by 0.07 eV on average (8% of the mean size, and at most 0.18 eV). Harder searches on other potentials found a form over 0.05 eV lower, in the bulk or at the interface, in none of 20 random cases, and on the faces in 4 of 20. None of those tests had a compound wire or SiO2. This sort missed its lab check, of the sign of a guest's effect on adhesion. With the guest in the lowest form that counted on either face, r²SCAN (in some cases r²SCAN+rVV10) had the right sign in 12 of 13 cases where it lowers a measured adhesion, and in 6 of 11 where it raises one (3 of 11 before we found values on oxides' faces unsound, and stopped counting them). With the guest kept on the wire's face those were 9 of 13 and 9 of 11. Most of the measurements are loose, and a bare face can be far more reactive than a real one."], "members": [{"member": "coincidence interface of NiAl(110) with Ru(0001)", "note": "The clean NiAl parts more easily within itself, so this isn't where the joint would break, and its own atoms may also gain by staying on the other face.", "r²SCAN": 0.59, "PBEsol": 0.67, "RPBE": 0.62}, {"member": "coincidence interface of NiAl(110) with bcc Ta(110)", "note": "The clean NiAl parts more easily within itself, so this isn't where the joint would break, and its own atoms may also gain by staying on the other face.", "r²SCAN": 0.57, "PBEsol": 0.7, "RPBE": 0.6}, {"member": "coincidence interface of NiAl(110) with O-terminated α-quartz SiO2(0001)", "note": "In r²SCAN, PBEsol and RPBE, on the faces, the cell without the guest is magnetic, and the guest can change its moments. The clean NiAl parts more easily within itself, so this isn't where the joint would break, and its own atoms may also gain by staying on the other face. So its faces are metastable, and the value of a guest that disturbs them is unsure by up to about 1.0 eV. The bare oxygen-rich face is far more reactive than a real one, and the lowest way of pairing its oxygens wasn't searched for. The clean interface already has Ni on sites of the crystal's Al (1.3 to 1.6 Å from the plane). Sites here are named by their atoms in the clean cell. So a guest or vacancy in such an atom's place is really on the other sublattice, and its binding includes that antisite's removal, while the other element in its place restores the crystal's order.", "r²SCAN": 0.12, "PBEsol": 0.13, "RPBE": 0.35}], "agreement": {"margin": 0.05, "all methods": {"on_each_member's_sign": {"agree": 3, "disagree": 0}, "on_each_pair's_order": {"agree": 2, "disagree": 0, "too_close_to_tell": 1}}, "PBEsol against r²SCAN": {"on_each_member's_sign": {"agree": 3, "disagree": 0}, "on_each_pair's_order": {"agree": 2, "disagree": 0, "too_close_to_tell": 1}, "mean_difference": 0.0733, "mean_absolute_difference_as_percent_of_the_mean_size": 17.2, "mean_absolute_difference_in_changes_between_members_as_percent_of_their_mean_size": 25.5}, "RPBE against r²SCAN": {"on_each_member's_sign": {"agree": 3, "disagree": 0}, "on_each_pair's_order": {"agree": 2, "disagree": 0, "too_close_to_tell": 1}, "mean_difference": 0.0967, "mean_absolute_difference_as_percent_of_the_mean_size": 22.7, "mean_absolute_difference_in_changes_between_members_as_percent_of_their_mean_size": 42.6}}}, {"quantity": "change in the ideal work of separation, in eV for each guest, when the interface is parted into two free faces, with the guest on the face of the other material", "methods_and_checks": ["r²SCAN relaxations, from a learned potential's search, with the other methods as single points on those structures, scaled to their own lattices. They're at 0 K, with one guest in a small periodic cell. A guest is kept to its named sort of site, in the bulk too, though it may prefer another. In our tests on 6 cases at interfaces, twice the area moved the lowest segregation energy by 0.04 eV on average (8% of the mean size, and at most 0.11 eV), and the change in the work of separation by 0.07 eV on average (8% of the mean size, and at most 0.18 eV). Harder searches on other potentials found a form over 0.05 eV lower, in the bulk or at the interface, in none of 20 random cases, and on the faces in 4 of 20. None of those tests had a compound wire or SiO2. This sort missed its lab check, of the sign of a guest's effect on adhesion. With the guest in the lowest form that counted on either face, r²SCAN (in some cases r²SCAN+rVV10) had the right sign in 12 of 13 cases where it lowers a measured adhesion, and in 6 of 11 where it raises one (3 of 11 before we found values on oxides' faces unsound, and stopped counting them). With the guest kept on the wire's face those were 9 of 13 and 9 of 11. Most of the measurements are loose, and a bare face can be far more reactive than a real one."], "members": [{"member": "coincidence interface of NiAl(110) with Ru(0001)", "note": "The clean NiAl parts more easily within itself, so this isn't where the joint would break, and its own atoms may also gain by staying on the other face.", "r²SCAN": 1.07, "PBEsol": 1.15, "RPBE": 1.09}, {"member": "coincidence interface of NiAl(110) with bcc Ta(110)", "note": "The clean NiAl parts more easily within itself, so this isn't where the joint would break, and its own atoms may also gain by staying on the other face.", "r²SCAN": 1.11, "PBEsol": 1.37, "RPBE": 1.1}], "agreement": {"margin": 0.05, "all methods": {"on_each_member's_sign": {"agree": 2, "disagree": 0}, "on_each_pair's_order": {"agree": 0, "disagree": 0, "too_close_to_tell": 1}}, "PBEsol against r²SCAN": {"on_each_member's_sign": {"agree": 2, "disagree": 0}, "on_each_pair's_order": {"agree": 0, "disagree": 0, "too_close_to_tell": 1}, "mean_difference": 0.17, "mean_absolute_difference_as_percent_of_the_mean_size": 15.6, "mean_absolute_difference_in_changes_between_members_as_percent_of_their_mean_size": null}, "RPBE against r²SCAN": {"on_each_member's_sign": {"agree": 2, "disagree": 0}, "on_each_pair's_order": {"agree": 0, "disagree": 0, "too_close_to_tell": 1}, "mean_difference": 0.005, "mean_absolute_difference_as_percent_of_the_mean_size": 1.4, "mean_absolute_difference_in_changes_between_members_as_percent_of_their_mean_size": null}}}]}